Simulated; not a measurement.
{"formula": "LiCaYBr6", "space_group": "P-31c", "property": "point defect", "of": {"defect": "Na on Ca's site"}, "method": {"name": "DD-RSH-CAM supercell at one k-point, with the atoms held where r²SCAN+rVV10 left them after a search in PBEsol, and corrected for its size", "program": "VASP 6.6.1, with our DFT code for the band gap and the permittivities, and pydefect 0.10.1 for the correction", "known_error": "Four deep acceptors' levels were 0.4 to 1.2 eV deeper than measured."}, "notes": ["Charges from +3 to −1 were calculated, in a supercell of 54 atoms whose images lie 12.0 Å apart. There, at one mean-value k-point, away from Γ, VASP relaxed 19 defect structures with PBEsol, and then, with r²SCAN+rVV10, the best at each charge that the defect held. A relaxation stops, often at its first step in the second functional, once it is predicted to gain under 4 meV more in the first or 8 meV in the second, and that gain is counted. One that runs out of steps may have up to 50 meV left. The size correction (after Kumagai and Oba) uses a static permittivity of 8.3 to 8.7 by axis.", "VASP then ran DD-RSH-CAM on four of the defect's structures and on the perfect cell, with the atoms held. Those are the states that were stable in r²SCAN or might become so, and the hybrid hasn't tested any other charge. The valence-band top is the perfect cell's highest level, moved by r²SCAN's step from its k-point to the true top, and the gap of 6.8 eV is DD-RSH-CAM's by our DFT code. DD-RSH-CAM's share of exact exchange falls from 100% at short range to 30% at long range, which is the inverse of the crystal's electronic permittivity, and is half way between at 0.4 Å.", "The remaining notes are on the crystal's structure and ground state.", "The gap of a halide in r²SCAN+rVV10 is typically 25 to 35% too narrow, by our tests."], "caution": "Some of these results are doubtful; see the notes after them.", "values": {"stable_charges": null, "transition_levels": null}, "structure": {"cell": {"a": 6.932, "c": 12.756}, "sites": [["Li", "2c", "1/3", "2/3", 0.25], ["Ca", "2b", 0, 0, 0], ["Y", "2d", "2/3", "1/3", 0.25], ["Br", "12i", 0.0074, 0.3499, 0.127]], "relaxed_in": "r²SCAN+rVV10", "starting_structure": "a calculated one from the Alexandria database"}, "ground_state": {"method": "r²SCAN+rVV10", "program": "our DFT code", "energy_above_hull_meV_per_atom": 9, "magnetic_order": "none"}, "notes_on_the_results": {"notes": ["Its levels in DD-RSH-CAM aren't settled, since not every run finished soundly.", "Counting from the valence-band top, the study from r²SCAN+rVV10's energies, in HSE06's gap of 5.2 eV, has (0/−1) at 1.09 eV. That puts (0/−1) 4.13 eV below HSE06's conduction-band bottom. That study's energy at a charge of 0 isn't plain r²SCAN's, whose self-interaction tends to spread a carrier. The trapped hole's energy is taken from its orbital, as calculated in the same structure without that carrier.", "These further numbers aren't settled. By DD-RSH-CAM's own states, at +1, 0 and −1, (+1/0) lies 1.16 eV above the valence-band top, and (0/−1) lies 1.19 eV above the valence-band top."]}, "run_times": {"this_property": ["Our DFT code, r²SCAN DFPT permittivity and Born charges with their ground state (18 atoms, 32 k-points, further k-points of its own for the field's response): 17 s on 16 vCPUs (Intel Xeon).", "Our DFT code, RPA@r²SCAN dielectric matrix at one q-point with its ground state (18 atoms, 4 k-points, 2,215 empty bands, 100 eV screening cutoff): 3.6 min on 16 vCPUs (Intel Xeon).", "Our DFT code, DD-RSH-CAM single point (18 atoms, 12 k-points): 59 s on 16 vCPUs (Intel Xeon).", "Our DFT code, r²SCAN single point, 2 runs (18 atoms): 13 s (32 k-points) and 17 s (75 k-points) on 4 vCPUs (Intel Xeon).", "Our DFT code, r²SCAN single point with band energies (18 atoms, 32 k-points, bands at 25 k-points): 7 s on 16 vCPUs (Intel Xeon).", "Our DFT code, r²SCAN single point with band energies, 2 runs (18 atoms): 18 s (48 k-points, bands at 4 k-points) and 19 s (32 k-points, bands at 9 k-points) on 4 vCPUs (Intel Xeon).", "Our DFT code, HSE06 single point (18 atoms, 12 k-points): 29 s on 16 vCPUs (Intel Xeon).", "Our DFT code, r²SCAN DFPT Γ-point phonons, permittivity and Born charges with their ground state (18 atoms, 32 k-points, further k-points of its own for the field's response): 39 s on 16 vCPUs (Intel Xeon).", "pydefect, finite-size charge corrections, 27 runs: 2 to 4 s each on 4 vCPUs, summing to 64 s.", "Its runs, timed or not, include those on the perfect crystal, and the semilocal search for the defect's structures."]}}